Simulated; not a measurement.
{"formula": "Hf2ZrC2", "space_group": "R-3m", "property": "electric field gradients and quadrupole couplings", "method": {"name": "r²SCAN", "program": "dft", "known_error": "In our tests on 74 crystals, 83 quadrupole couplings of various elements lay typically 10% from the measured ones, and within 25% four times in five, though small ones can be far off."}, "notes": ["The gradients are for atoms at rest. Vzz is the tensor's principal value of largest size. A coupling is the size of eQVzz/h, for the isotope's tabulated quadrupole moment Q (Stone, IAEA, INDC(NDS)-0833, 2021).", "Spin–orbit coupling is left out, which can move the gradients at and beside Hf. In our tests it moved some heavy elements' by next to nothing, and Bi's in Bi₂Se₃ by over half."], "caution": "Some of these results are doubtful; see the notes after them.", "structure": {"cell": {"a": 3.309, "c": 24.063}, "sites": [["Hf", "6c", 0, 0, 0.2257], ["Zr", "3a", 0, 0, 0], ["C", "6c", 0, 0, 0.3926]], "relaxed_in": "r²SCAN", "starting_structure": "a calculated one from the Alexandria database"}, "values": {"sites": {"Hf": {"Vzz_1e21_V_per_m2": 4.87, "asymmetry": 0.0, "Vzz_axis": "along c", "isotope": "177Hf", "quadrupole_coupling_size_MHz": 397, "highest_NQR_line_MHz": 85.1}, "Zr": {"Vzz_1e21_V_per_m2": -0.36, "asymmetry": 0.0, "isotope": "91Zr", "quadrupole_coupling_size_MHz": 1.54, "highest_NQR_line_MHz": 0.463}, "C": {"Vzz_1e21_V_per_m2": 0.42, "asymmetry": 0.0}}}, "ground_state": {"method": "r²SCAN", "program": "dft", "energy_above_hull_meV_per_atom": 42, "magnetic_order": "none"}, "notes_on_the_results": {"notes": ["At Zr and C, a coarser mesh of k-points may change the gradient by up to a quarter, or by 0.04 × 10²¹ V/m² where it is small."]}, "run_times": {"this_property": ["r²SCAN single point with electric field gradients (5 atoms, 6,272 k-points): 12 s on 16 vCPUs (AMD EPYC).", "r²SCAN single point with electric field gradients (5 atoms, 2,700 k-points): 22 s on 4 vCPUs (AMD EPYC).", "Together these used 4.7 vCPU-minutes."]}}